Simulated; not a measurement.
{"formula": "C9H12O8Zn", "space_group": "P-1", "property": "band gap", "method": {"name": "HSE06, without phonons or spin–orbit coupling, but for the values that name the coupling", "program": "dft", "known_error": "In our tests on 150 semiconductors to which it gave 1 to 4 eV, HSE06 missed the measured gap by 0.3 eV on average, and was up to about 1 eV too narrow in ionic ones."}, "notes": ["Coordinates of k are in the reciprocal axes of the conventional cell."], "structure": {"cell": {"a": 7.483, "b": 8.412, "c": 9.613, "alpha": 112.22, "beta": 91.31, "gamma": 102.51}, "sites": [["Zn", "2i", 0.0944, 0.3952, 0.1149], ["H", "2i", 0.1284, 0.3673, 0.5445], ["H", "2i", 0.1784, 0.9045, 0.0086], ["H", "2i", 0.1715, 0.6925, 0.6141], ["H", "2i", 0.2321, 0.0051, 0.7324], ["H", "2i", 0.2625, 0.7446, 0.917], ["H", "2i", 0.3121, 0.9121, 0.2681], ["H", "2i", 0.3578, 0.5959, 0.5421], ["H", "2i", 0.3737, 0.6605, 0.2797], ["H", "2i", 0.404, 0.8128, 0.6884], ["H", "2i", 0.4507, 0.5116, 0.1579], ["H", "2i", 0.4327, 0.237, 0.0735], ["H", "2i", 0.454, 0.6739, 0.0272], ["C", "2i", 0.12, 0.306, 0.7981], ["C", "2i", 0.1752, 0.2504, 0.5321], ["C", "2i", 0.1802, 0.1984, 0.6525], ["C", "2i", 0.2214, 0.2056, 0.2651], ["C", "2i", 0.2259, 0.1485, 0.3942], ["C", "2i", 0.2334, 0.0439, 0.637], ["C", "2i", 0.2762, -0.0069, 0.3764], ["C", "2i", 0.278, 0.9399, 0.4973], ["C", "2i", 0.3132, 0.7185, 0.587], ["O", "2i", 0.0222, 0.4081, 0.7931], ["O", "2i", 0.1506, 0.7895, 0.9222], ["O", "2i", 0.1754, 0.35, 0.2911], ["O", "2i", 0.1704, 0.2846, 0.9149], ["O", "2i", 0.2648, 0.1129, 0.1397], ["O", "2i", 0.3244, 0.7839, 0.4692], ["O", "2i", 0.3692, 0.5929, 0.1711], ["O", "2i", 0.4568, 0.6736, 0.9253]], "relaxed_in": "r²SCAN+rVV10", "starting_structure": "a measured one from the Crystallography Open Database"}, "values": {"band_gap_eV": 3.61, "gap_type": "indirect, but nearly direct", "valence_top_at": "zone-boundary point k = (0.5, −0.5, 0.5)", "conduction_bottom_at": "zone-boundary point k = (0.5, 0, −0.5)", "least_direct_gap_eV": 3.64, "least_direct_gap_at": "zone-boundary point k = (0.5, 0, −0.5)", "band_gap_with_spin_orbit_eV": 3.61}, "ground_state": {"method": "r²SCAN+rVV10", "program": "dft", "energy_above_hull_meV_per_atom": 140, "band_gap_eV": 2.84, "magnetic_order": "none"}, "notes_on_the_results": {"notes": ["Spin–orbit coupling doesn't change the gap in r²SCAN on this structure, and so is taken not to change HSE06's."]}, "run_times": {"this_property": ["HSE06 single point with band energies (60 atoms, 18 k-points, bands at 6 k-points): 31 s on 32 vCPUs (AMD EPYC).", "r²SCAN single point, 2 runs (60 atoms): 9 s (18 k-points) and 24 s (80 k-points) on 16 vCPUs (AMD EPYC).", "r²SCAN single point with band energies, 3 runs (60 atoms, 18 k-points): from 15 s (bands at 30 k-points) to 28 s (bands at 108 k-points) on 16 vCPUs (AMD EPYC), summing to 61 s.", "r²SCAN+SOC single point with band energies (60 atoms, 18 k-points, with a search for the band edges over many further k-points): 30 s on 16 vCPUs (AMD EPYC).", "Together these used 50 vCPU-minutes.", "Of these, the runs added for a study of the band edges with spin–orbit coupling (methods run: r²SCAN, r²SCAN+SOC) used 33 vCPU-minutes.", "A calculation may also rest on runs that weren't added for it."]}}